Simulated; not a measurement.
{"formula": "Ir2GaAl", "space_group": "P4/mmm", "property": "electron–phonon coupling and superconductivity", "method": {"name": "An attempt at harmonic phonons and their coupling to the electrons by linear response in r²SCAN, without spin–orbit coupling, and then at the isotropic Eliashberg equations, with an assumed μ* of 0.13, the conventional value (arXiv:cond-mat/9604124), which we take at the phonons' root mean square energy", "program": "dft", "known_error": "In our tests, several metals that have been made had an imaginary phonon in PBEsol, and of the 48 that didn't, three had one in r²SCAN."}, "notes": ["The DFT code relaxed the crystal again in r²SCAN, where its volume is the same. Linear response gave its harmonic phonons and their coupling to the electrons, on a mesh that stands for a supercell 21 Å wide. The electrons' smearing of 0.4 eV, with which the phonons were calculated, can hide a weak charge-density wave. For the sums over the Fermi surface, the phonons and their coupling were interpolated onto a much denser mesh.", "Spin–orbit coupling is left out, which may matter with Ir."], "caution": "Some of these results are doubtful; see the notes after them.", "values": {"electron_phonon_coupling_lambda": null, "superconducting_temperature_K": null}, "structure": {"cell": {"a": 3.009, "c": 6.017}, "sites": [["Ir", "2g", 0, 0, 0.2522], ["Ga", "1c", 0.5, 0.5, 0], ["Al", "1d", 0.5, 0.5, 0.5]], "relaxed_in": "r²SCAN", "starting_structure": "a calculated one from the Alexandria database"}, "ground_state": {"method": "r²SCAN", "program": "dft", "energy_above_hull_meV_per_atom": 11, "magnetic_order": "none"}, "notes_on_the_results": {"notes": ["No value is given. Its phonons are real at the calculated wavevectors but come out imaginary between them, as they do in a crystal that is nearly unstable, or on a mesh that is too coarse. One such is 0.3i meV, which may be a real instability or the interpolation's fault. There were 5 runs, in which the phonons' mesh, the k-points and the Fermi surface's mesh stood for supercells of the following widths. At 12, 36 and 84 Å, some phonons came out imaginary between the calculated wavevectors, and λ was 0.18. At 15, 30 and 120 Å, the same happened. At 17, 34 and 102 Å, some phonons came out imaginary between the calculated wavevectors, and λ was 0.19. At 21, 42 and 104 Å, some phonons came out imaginary between the calculated wavevectors, and λ was 0.21. At 26, 51 and 102 Å, some phonons came out imaginary between the calculated wavevectors. No larger mesh was tried, by our limits on a calculation's memory and time. The last run that gave numbers is the one at 21, 42 and 104 Å.", "The run's numbers follow all the same. They may be far off.", "Coupling: λ = 0.21, with 0.23 states per eV per atom at r²SCAN's Fermi level. The density of states is averaged over much less than 0.1 eV, and a mean over that range differs from it. The phonons that couple have a logarithmic mean of 6.8 meV and a root mean square of 14.2 meV, so λ⟨ω²⟩ = 42 meV². That product goes inversely as the mass of the atoms that move, so it weighs light atoms most, and compares the strength of scattering only between crystals of like masses. The highest phonon is 47.2 meV.", "Phonons under 11.7 meV give half of λ. By wavevector, the 16% of the zone that couples most strongly gives half. The three lowest of the 12 branches give 77%. By the atoms that move, Ir gives 0.17, Ga gives 0.02 and Al gives 0.01.", "Transition: the isotropic Eliashberg equations give none down to 0.1 K with an assumed repulsion of μ* = 0.13, or even 0.10.", "The coupling makes the electrons 1 + λ = 1.21 times as heavy, and with that their heat capacity over the temperature is γ = 2.58 mJ/(mol K²) per formula unit. The bands alone give a plasma energy of E = 4.6 eV and a Fermi speed of v = 0.70 × 10⁶ m/s, in the mean over directions. With no isotropic transition, no gap, penetration depth or coherence length is given.", "With an eighth of the points on the mesh for the Fermi surface, λ comes out within 1%. The full mesh's density of states is within 3% of the converged one. These numbers are from the run at 21, 42 and 104 Å. The usual correction of the interpolated phonons, from a finer mesh of k-points, couldn't be had, so they are interpolated plainly, which can put λ a fifth or more off."]}, "run_times": {"this_property": ["r²SCAN single point (4 atoms, 192 k-points): 17 s on 4 vCPUs (Intel Xeon).", "r²SCAN relaxation (4 atoms, 648 k-points, 4 steps): 22 s on 4 vCPUs (Intel Xeon).", "r²SCAN relaxation (4 atoms, 3,872 k-points, 4 steps): 14 s on 16 vCPUs (Intel Xeon).", "r²SCAN DFPT electron–phonon coupling with its ground state, Boltzmann resistivity and Eliashberg equations (4 atoms, 864 k-points, 32-point q-mesh, 10,976-point fine k- and q-mesh): 8.4 min on 16 vCPUs (Intel Xeon).", "r²SCAN DFPT electron–phonon coupling with its ground state, Boltzmann resistivity and Eliashberg equations, 3 runs (4 atoms): from 5.5 min (600 k-points, 75-point q-mesh, 38,400-point fine k- and q-mesh) to 7.4 min (1,024 k-points, 128-point q-mesh, 16,000-point fine k- and q-mesh) on 60 vCPUs (Intel Xeon), summing to 19 min.", "r²SCAN DFPT electron–phonon coupling with its ground state, Boltzmann resistivity and Eliashberg equations, completed despite an imaginary phonon (4 atoms, 1,728 k-points, 216-point q-mesh, 13,824-point fine k- and q-mesh): 13 min on 60 vCPUs (Intel Xeon).", "Together these used 35 vCPU-hours."]}}